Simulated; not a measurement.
{"formula": "La2Zn5Si3", "space_group": "P4mm", "property": "orbital make-up of the electronic states", "method": {"name": "r²SCAN, with Löwdin's projections of the states", "program": "our DFT code", "known_error": "In our tests on 61 crystals, our DFT code and VASP agreed within 0.05 eV on a centre and 1 point on a share nine times in ten, but another choice of orbitals often changes a share by 10 to 60% of itself, and typically moves a centre by 0.1 eV, or by 0.3 for an early metal's d and 0.7 for a metal's p."}, "notes": ["Our DFT code projects the states on free atoms' orbitals, made orthogonal by Löwdin's method, and our own script averages over energy, so counts and shares are approximate.", "A shell's centre is the mean energy of the middle 80% of its filled states, over all its element's atoms, and its marks are the means around their 10% and 90% points. Its count includes its share of the bonds, so a formally empty shell has one too.", "In our tests against measurement (in arXiv:1505.05245 and arXiv:2007.11150), r²SCAN put the d states of Zn and Cd 1.6 to 3.2 eV too high.", "Energies are from the Fermi level, and states are counted down to −12 eV, or −17 for La 5d, Zn 3d and Si 3p. A shell may have gaps between its marks, so its centre is a mean and needn't be a level. Weight in a distant band can pull a mark far out, and the centre too.", "Densities of states are of both spins, and are converged to about 5%, except beside narrow peaks and in dips. Those at the Fermi level are averaged over about 0.1 eV, so beside a steep edge they take in its tail.", "The rest of the states lies in shells that aren't named, such as most elements' outer s, or in no orbital, as between the atoms. Most metals' empty p shells aren't projected on, so their neighbours' counts and shares take in part of that weight.", "The d shell of La is wide enough to take in part of the neighbours' states, so its weight in the filled states and at the Fermi level can be too high.", "The f shell of La is empty in the free atom, so its count is mixed in from other states, and its weight in the filled states and at the Fermi level depends much on the projection."], "structure": {"cell": {"a": 4.251, "c": 10.308}, "sites": [["La", "1a", 0, 0, 0], ["La", "1b", 0.5, 0.5, 0.4977], ["Zn", "1a", 0, 0, 0.6203], ["Zn", "2c", 0.5, 0, 0.2487], ["Zn", "2c", 0.5, 0, 0.7504], ["Si", "1a", 0, 0, 0.3837], ["Si", "1b", 0.5, 0.5, 0.1163], ["Si", "1b", 0.5, 0.5, 0.8861]], "relaxed_in": "r²SCAN", "starting_structure": "a guess, made by putting other elements into another crystal's structure, and relaxing or resizing it with learned potentials"}, "values": {"filled_shells": {"La 5d": {"electrons_per_atom": 2.6, "centre_eV": -3.03, "lower_mark_eV": -8.1, "upper_mark_eV": -0.6}, "La 4f": {"electrons_per_atom": 0.2, "centre_eV": -2.0, "lower_mark_eV": -5.9, "upper_mark_eV": -0.3}, "Zn 3d": {"electrons_per_atom": 9.9, "centre_eV": -8.03, "lower_mark_eV": -8.5, "upper_mark_eV": -7.4}, "Si 3p": {"electrons_per_atom": 3.5, "centre_eV": -3.64, "lower_mark_eV": -7.4, "upper_mark_eV": -1.4}}, "states_at_the_fermi_level_per_eV_per_atom": 0.19, "mean_states_per_eV_per_atom_in_ranges_from_the_fermi_level": {"−1.5 to 0 eV": 0.26, "−0.3 to 0 eV": 0.18, "0 to 0.3 eV": 0.35, "0 to 1.5 eV": 0.54}, "shares_at_the_fermi_level_percent": {"La 5d": 40, "Si 3p": 14, "La 4f": 9, "Zn 3d": 2, "the rest": 34}, "states_at_the_fermi_level_per_eV_per_atom_of_its_element": {"La 5d": 0.39, "La 4f": 0.091, "Zn 3d": 0.006, "Si 3p": 0.092}}, "ground_state": {"method": "r²SCAN", "program": "our DFT code", "energy_above_hull_meV_per_atom": 9, "magnetic_order": "none"}, "notes_on_the_results": {"notes": ["Within 1.5 eV of the Fermi level the density of states, per eV and atom and averaged over about 0.1 eV, is highest (1.01) at the upper end of that range. Within 1.5 eV of the Fermi level it is lowest (0.15) at −0.10 eV."]}, "run_times": {"this_property": ["Our DFT code, r²SCAN single point with density of states (10 atoms, 256 k-points, 1,792-point k-mesh for the density of states): 29 s on 16 vCPUs (AMD EPYC)."]}}